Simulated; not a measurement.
{"series": "dissociative adsorption, as the crystal changes (reaction: PH₃(g) → PH₂* + H*; face: (001)-2×1; cover of the other sites: none; site: the two atoms of one dimer; strain: strained by +1.5% in its plane)", "what_changes": "the crystal", "about": "These values are gathered from the members' own records, and the series may have further members that aren't given here. A pair of members is compared in the methods that have both. The methods disagree on it if two put it in opposite orders, each by more than any stated margin, and it's otherwise too close to tell if one is within that margin. Signs are counted likewise. A percentage is null where the mean size is within the margin. Agreement between methods doesn't show that they're right.", "quantities": [{"quantity": "the barrier from the lowest earlier minimum on the surface to the saddle, in eV", "methods_and_checks": ["Plane-wave PAW DFT on slabs in the DFT code, with no zero-point terms. A learned potential proposed the structures, r²SCAN+rVV10 converged them, and any other method is a single point on those. This sort of step missed our check against measurements. Against 3 measured activation energies of hydrides' and HCl's sticking on Si(001) and Ge(001), with zero-point terms added and the lowest of our mechanisms for each, r²SCAN+rVV10 was off by 0.33 eV on average (98% of their mean size), and too low in each. On the same structures the error was 0.26 eV (77%) in HSE06-D3(BJ), 0.21 eV (62%) in rev-vdW-DF2, 0.19 eV (57%) in RPBE. An apparent activation energy of sticking is only a rough measure of the saddle's energy from the gas. RPBE has no dispersion term, so can put a state that dispersion binds, as it does a large adsorbed molecule, far too high. The methods' agreement is therefore also counted without it."], "members": [{"member": "Ge, at the two atoms of one dimer (bare Ge and bare Ge)", "r²SCAN+rVV10": 0.82, "HSE06-D3(BJ)": 0.93, "rev-vdW-DF2": 0.86, "RPBE": 0.84}, {"member": "Si, at the two atoms of one dimer (bare Si and bare Si)", "r²SCAN+rVV10": 0.68, "HSE06-D3(BJ)": 0.75, "rev-vdW-DF2": 0.65, "RPBE": 0.63}], "agreement": {"margin": 0.03, "all methods but RPBE": {"on_each_member's_sign": {"agree": 2, "disagree": 0}, "on_each_pair's_order": {"agree": 1, "disagree": 0}}, "all methods": {"on_each_member's_sign": {"agree": 2, "disagree": 0}, "on_each_pair's_order": {"agree": 1, "disagree": 0}}, "HSE06-D3(BJ) against r²SCAN+rVV10": {"on_each_member's_sign": {"agree": 2, "disagree": 0}, "on_each_pair's_order": {"agree": 1, "disagree": 0}, "mean_difference": 0.09, "mean_absolute_difference_as_percent_of_the_mean_size": 12.0, "mean_absolute_difference_in_changes_between_members_as_percent_of_their_mean_size": 28.6}, "rev-vdW-DF2 against r²SCAN+rVV10": {"on_each_member's_sign": {"agree": 2, "disagree": 0}, "on_each_pair's_order": {"agree": 1, "disagree": 0}, "mean_difference": 0.005, "mean_absolute_difference_as_percent_of_the_mean_size": 4.7, "mean_absolute_difference_in_changes_between_members_as_percent_of_their_mean_size": 50.0}, "RPBE against r²SCAN+rVV10": {"on_each_member's_sign": {"agree": 2, "disagree": 0}, "on_each_pair's_order": {"agree": 1, "disagree": 0}, "mean_difference": -0.015, "mean_absolute_difference_as_percent_of_the_mean_size": 4.7, "mean_absolute_difference_in_changes_between_members_as_percent_of_their_mean_size": 50.0}}}, {"quantity": "the largest rise on the whole way from the reactants to the products, any desorption included, in eV", "methods_and_checks": ["Plane-wave PAW DFT on slabs in the DFT code, with no zero-point terms. A learned potential proposed the structures, r²SCAN+rVV10 converged them, and any other method is a single point on those. This sort of step missed our check against measurements. Against 3 measured activation energies of hydrides' and HCl's sticking on Si(001) and Ge(001), with zero-point terms added and the lowest of our mechanisms for each, r²SCAN+rVV10 was off by 0.33 eV on average (98% of their mean size), and too low in each. On the same structures the error was 0.26 eV (77%) in HSE06-D3(BJ), 0.21 eV (62%) in rev-vdW-DF2, 0.19 eV (57%) in RPBE. An apparent activation energy of sticking is only a rough measure of the saddle's energy from the gas. RPBE has no dispersion term, so can put a state that dispersion binds, as it does a large adsorbed molecule, far too high. The methods' agreement is therefore also counted without it."], "members": [{"member": "Ge, at the two atoms of one dimer (bare Ge and bare Ge)", "r²SCAN+rVV10": 0.82, "HSE06-D3(BJ)": 0.93, "rev-vdW-DF2": 0.86, "RPBE": 0.84}, {"member": "Si, at the two atoms of one dimer (bare Si and bare Si)", "r²SCAN+rVV10": 0.68, "HSE06-D3(BJ)": 0.75, "rev-vdW-DF2": 0.65, "RPBE": 0.63}], "agreement": {"margin": 0.03, "all methods but RPBE": {"on_each_member's_sign": {"agree": 2, "disagree": 0}, "on_each_pair's_order": {"agree": 1, "disagree": 0}}, "all methods": {"on_each_member's_sign": {"agree": 2, "disagree": 0}, "on_each_pair's_order": {"agree": 1, "disagree": 0}}, "HSE06-D3(BJ) against r²SCAN+rVV10": {"on_each_member's_sign": {"agree": 2, "disagree": 0}, "on_each_pair's_order": {"agree": 1, "disagree": 0}, "mean_difference": 0.09, "mean_absolute_difference_as_percent_of_the_mean_size": 12.0, "mean_absolute_difference_in_changes_between_members_as_percent_of_their_mean_size": 28.6}, "rev-vdW-DF2 against r²SCAN+rVV10": {"on_each_member's_sign": {"agree": 2, "disagree": 0}, "on_each_pair's_order": {"agree": 1, "disagree": 0}, "mean_difference": 0.005, "mean_absolute_difference_as_percent_of_the_mean_size": 4.7, "mean_absolute_difference_in_changes_between_members_as_percent_of_their_mean_size": 50.0}, "RPBE against r²SCAN+rVV10": {"on_each_member's_sign": {"agree": 2, "disagree": 0}, "on_each_pair's_order": {"agree": 1, "disagree": 0}, "mean_difference": -0.015, "mean_absolute_difference_as_percent_of_the_mean_size": 4.7, "mean_absolute_difference_in_changes_between_members_as_percent_of_their_mean_size": 50.0}}}, {"quantity": "the saddle's energy from the gas, in eV", "methods_and_checks": ["Plane-wave PAW DFT on slabs in the DFT code, with no zero-point terms. A learned potential proposed the structures, r²SCAN+rVV10 converged them, and any other method is a single point on those. This sort of step missed our check against measurements. Against 3 measured activation energies of hydrides' and HCl's sticking on Si(001) and Ge(001), with zero-point terms added and the lowest of our mechanisms for each, r²SCAN+rVV10 was off by 0.33 eV on average (98% of their mean size), and too low in each. On the same structures the error was 0.26 eV (77%) in HSE06-D3(BJ), 0.21 eV (62%) in rev-vdW-DF2, 0.19 eV (57%) in RPBE. An apparent activation energy of sticking is only a rough measure of the saddle's energy from the gas. RPBE has no dispersion term, so can put a state that dispersion binds, as it does a large adsorbed molecule, far too high. The methods' agreement is therefore also counted without it."], "members": [{"member": "Ge, at the two atoms of one dimer (bare Ge and bare Ge)", "r²SCAN+rVV10": -0.22, "HSE06-D3(BJ)": -0.19, "rev-vdW-DF2": 0.03, "RPBE": 0.43}, {"member": "Si, at the two atoms of one dimer (bare Si and bare Si)", "r²SCAN+rVV10": -0.62, "HSE06-D3(BJ)": -0.66, "rev-vdW-DF2": -0.49, "RPBE": -0.1}], "agreement": {"margin": 0.03, "all methods but RPBE": {"on_each_member's_sign": {"agree": 1, "disagree": 0, "too_close_to_tell": 1}, "on_each_pair's_order": {"agree": 1, "disagree": 0}}, "all methods": {"on_each_member's_sign": {"agree": 1, "disagree": 1}, "on_each_pair's_order": {"agree": 1, "disagree": 0}}, "HSE06-D3(BJ) against r²SCAN+rVV10": {"on_each_member's_sign": {"agree": 2, "disagree": 0}, "on_each_pair's_order": {"agree": 1, "disagree": 0}, "mean_difference": -0.005, "mean_absolute_difference_as_percent_of_the_mean_size": 8.3, "mean_absolute_difference_in_changes_between_members_as_percent_of_their_mean_size": 17.5}, "rev-vdW-DF2 against r²SCAN+rVV10": {"on_each_member's_sign": {"agree": 1, "disagree": 0, "too_close_to_tell": 1}, "on_each_pair's_order": {"agree": 1, "disagree": 0}, "mean_difference": 0.19, "mean_absolute_difference_as_percent_of_the_mean_size": 45.2, "mean_absolute_difference_in_changes_between_members_as_percent_of_their_mean_size": 30.0}, "RPBE against r²SCAN+rVV10": {"on_each_member's_sign": {"agree": 1, "disagree": 1}, "on_each_pair's_order": {"agree": 1, "disagree": 0}, "mean_difference": 0.585, "mean_absolute_difference_as_percent_of_the_mean_size": 139.3, "mean_absolute_difference_in_changes_between_members_as_percent_of_their_mean_size": 32.5}}}, {"quantity": "the adsorption energy, in eV", "methods_and_checks": ["Plane-wave PAW DFT on slabs in the DFT code, with no zero-point terms. A learned potential proposed the structures, r²SCAN+rVV10 converged them, and any other method is a single point on those. This sort of step missed our check against measurements. Against 3 measured activation energies of hydrides' and HCl's sticking on Si(001) and Ge(001), with zero-point terms added and the lowest of our mechanisms for each, r²SCAN+rVV10 was off by 0.33 eV on average (98% of their mean size), and too low in each. On the same structures the error was 0.26 eV (77%) in HSE06-D3(BJ), 0.21 eV (62%) in rev-vdW-DF2, 0.19 eV (57%) in RPBE. An apparent activation energy of sticking is only a rough measure of the saddle's energy from the gas. RPBE has no dispersion term, so can put a state that dispersion binds, as it does a large adsorbed molecule, far too high. The methods' agreement is therefore also counted without it."], "members": [{"member": "Ge, at the two atoms of one dimer (bare Ge and bare Ge)", "r²SCAN+rVV10": -1.04, "HSE06-D3(BJ)": -1.12, "rev-vdW-DF2": -0.83, "RPBE": -0.41}, {"member": "Si, at the two atoms of one dimer (bare Si and bare Si)", "r²SCAN+rVV10": -1.3, "HSE06-D3(BJ)": -1.41, "rev-vdW-DF2": -1.14, "RPBE": -0.73}], "agreement": {"margin": 0.03, "all methods but RPBE": {"on_each_member's_sign": {"agree": 2, "disagree": 0}, "on_each_pair's_order": {"agree": 1, "disagree": 0}}, "all methods": {"on_each_member's_sign": {"agree": 2, "disagree": 0}, "on_each_pair's_order": {"agree": 1, "disagree": 0}}, "HSE06-D3(BJ) against r²SCAN+rVV10": {"on_each_member's_sign": {"agree": 2, "disagree": 0}, "on_each_pair's_order": {"agree": 1, "disagree": 0}, "mean_difference": -0.095, "mean_absolute_difference_as_percent_of_the_mean_size": 8.1, "mean_absolute_difference_in_changes_between_members_as_percent_of_their_mean_size": 11.5}, "rev-vdW-DF2 against r²SCAN+rVV10": {"on_each_member's_sign": {"agree": 2, "disagree": 0}, "on_each_pair's_order": {"agree": 1, "disagree": 0}, "mean_difference": 0.185, "mean_absolute_difference_as_percent_of_the_mean_size": 15.8, "mean_absolute_difference_in_changes_between_members_as_percent_of_their_mean_size": 19.2}, "RPBE against r²SCAN+rVV10": {"on_each_member's_sign": {"agree": 2, "disagree": 0}, "on_each_pair's_order": {"agree": 1, "disagree": 0}, "mean_difference": 0.6, "mean_absolute_difference_as_percent_of_the_mean_size": 51.3, "mean_absolute_difference_in_changes_between_members_as_percent_of_their_mean_size": 23.1}}}, {"quantity": "the reaction energy, in eV", "methods_and_checks": ["Plane-wave PAW DFT on slabs in the DFT code, with no zero-point terms. A learned potential proposed the structures, r²SCAN+rVV10 converged them, and any other method is a single point on those. This sort of step missed our check against measurements. Against 3 measured activation energies of hydrides' and HCl's sticking on Si(001) and Ge(001), with zero-point terms added and the lowest of our mechanisms for each, r²SCAN+rVV10 was off by 0.33 eV on average (98% of their mean size), and too low in each. On the same structures the error was 0.26 eV (77%) in HSE06-D3(BJ), 0.21 eV (62%) in rev-vdW-DF2, 0.19 eV (57%) in RPBE. An apparent activation energy of sticking is only a rough measure of the saddle's energy from the gas. RPBE has no dispersion term, so can put a state that dispersion binds, as it does a large adsorbed molecule, far too high. The methods' agreement is therefore also counted without it."], "members": [{"member": "Ge, at the two atoms of one dimer (bare Ge and bare Ge)", "r²SCAN+rVV10": -1.58, "HSE06-D3(BJ)": -1.61, "rev-vdW-DF2": -1.21, "RPBE": -0.85}, {"member": "Si, at the two atoms of one dimer (bare Si and bare Si)", "r²SCAN+rVV10": -2.42, "HSE06-D3(BJ)": -2.45, "rev-vdW-DF2": -2.18, "RPBE": -1.8}], "agreement": {"margin": 0.03, "all methods but RPBE": {"on_each_member's_sign": {"agree": 2, "disagree": 0}, "on_each_pair's_order": {"agree": 1, "disagree": 0}}, "all methods": {"on_each_member's_sign": {"agree": 2, "disagree": 0}, "on_each_pair's_order": {"agree": 1, "disagree": 0}}, "HSE06-D3(BJ) against r²SCAN+rVV10": {"on_each_member's_sign": {"agree": 2, "disagree": 0}, "on_each_pair's_order": {"agree": 1, "disagree": 0}, "mean_difference": -0.03, "mean_absolute_difference_as_percent_of_the_mean_size": 1.5, "mean_absolute_difference_in_changes_between_members_as_percent_of_their_mean_size": 0.0}, "rev-vdW-DF2 against r²SCAN+rVV10": {"on_each_member's_sign": {"agree": 2, "disagree": 0}, "on_each_pair's_order": {"agree": 1, "disagree": 0}, "mean_difference": 0.305, "mean_absolute_difference_as_percent_of_the_mean_size": 15.2, "mean_absolute_difference_in_changes_between_members_as_percent_of_their_mean_size": 15.5}, "RPBE against r²SCAN+rVV10": {"on_each_member's_sign": {"agree": 2, "disagree": 0}, "on_each_pair's_order": {"agree": 1, "disagree": 0}, "mean_difference": 0.675, "mean_absolute_difference_as_percent_of_the_mean_size": 33.8, "mean_absolute_difference_in_changes_between_members_as_percent_of_their_mean_size": 13.1}}}]}